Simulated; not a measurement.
{"formula": "Ti6PdSe2", "space_group": "P-62m", "property": "plasma frequency and Fermi velocity", "method": {"name": "r²SCAN", "program": "The DFT code and BoltzTraP2 26.3.1", "known_error": "In our tests on 28 metals, its plasma frequencies missed the measured ones by 13% in the median and were mostly too high, most of all in the magnets Fe and FeSn, at 1.7 and 2.6 times the measured."}, "notes": ["BoltzTraP2 interpolated the bands from 140 irreducible k-points. The sums over the Fermi surface are at 300 K, without spin–orbit coupling. The plasma frequency is Drude's, unscreened. All electrons are taken to have one mean free path λ, which isn't calculated. Correlations that make electrons heavier are left out."], "structure": {"cell": {"a": 6.975, "c": 3.465}, "sites": [["Ti", "3f", 0.4172, 0, 0], ["Ti", "3g", 0.7392, 0, 0.5], ["Pd", "1a", 0, 0, 0], ["Se", "2d", "1/3", "2/3", 0.5]], "relaxed_in": "r²SCAN", "starting_structure": "a calculated one from the Open Quantum Materials Database"}, "values": {"plasma_frequency_eV": 2.72, "rms_fermi_velocity_1e5_m_per_s": 3.13, "resistivity_times_mean_free_path_1e-16_ohm_m2": 21.8, "lowest_plasma_frequency_eV": 1.44, "highest_plasma_frequency_eV": 4.25, "resistivity_times_mean_free_path_along_best_axis_1e-16_ohm_m2": 9.31, "resistivity_times_mean_free_path_along_worst_axis_1e-16_ohm_m2": 66.3}, "ground_state": {"method": "r²SCAN", "program": "dft", "energy_above_hull_meV_per_atom": 76, "magnetic_order": "none"}, "notes_on_the_results": {"notes": ["The plasma frequency is 1.44 eV in the ab plane and 4.25 along c, with a root mean square of 2.72. On their own k-mesh, these sums have 0.47 states per eV and atom at the Fermi level.", "The resistivity times λ is 66.3 × 10⁻¹⁶ Ω m² in the ab plane and 9.31 along c, with a harmonic mean of 21.8."]}, "run_times": {"this_property": ["r²SCAN single point with band energies, 2 runs (9 atoms, 396 k-points): 16 s (bands at 56 k-points) and 25 s (bands at 140 k-points) on 4 vCPUs (AMD EPYC).", "r²SCAN single point with band energies (9 atoms, 396 k-points, bands at 320 k-points): 13 s on 16 vCPUs (AMD EPYC).", "BoltzTraP2, band interpolation and Boltzmann transport, 2 runs (9 atoms, 9 bands): 3 s (56 irreducible k-points) and 4 s (140 irreducible k-points) on 4 vCPUs (Intel Xeon).", "Together these used 6.7 vCPU-minutes."]}}